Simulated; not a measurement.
{"formula": "Cs2MgSnBr6", "space_group": "Fm-3m", "property": "band gap", "method": {"name": "HSE06, without phonons or spin–orbit coupling, but for the values that name the coupling", "program": "dft", "known_error": "In our tests on 31 oxides and halides of Zn, Cd, Ga, In, Ge, Sn or Sb, HSE06's gap was nearly always narrower than the measured one, by 0.55 eV on average."}, "notes": ["The change that spin–orbit coupling makes to the gap is from HSE06 made self-consistent with it."], "structure": {"cell": {"a": 11.13}, "sites": [["Cs", "8c", 0.25, 0.25, 0.25], ["Mg", "4a", 0, 0, 0], ["Sn", "4b", 0.5, 0.5, 0.5], ["Br", "24e", 0.2387, 0, 0]], "relaxed_in": "r²SCAN+rVV10", "starting_structure": "a calculated one from the Alexandria database"}, "values": {"band_gap_eV": 3.04, "gap_type": "indirect", "valence_top_at": "W", "conduction_bottom_at": "L", "least_direct_gap_eV": 3.48, "least_direct_gap_at": "L", "band_gap_with_spin_orbit_eV": 3.0, "least_direct_gap_with_spin_orbit_eV": 3.42}, "ground_state": {"method": "r²SCAN+rVV10", "program": "dft", "energy_above_hull_meV_per_atom": 23, "band_gap_eV": 2.69, "band_gap_with_spin_orbit_eV": 2.65, "magnetic_order": "none"}, "run_times": {"this_property": ["HSE06 single point with band energies, 2 runs (10 atoms): 11 s (16 k-points, bands at 2 k-points) and 28 s (3×3×3 k-mesh, bands at 3 k-points) on 16 vCPUs (Intel Xeon).", "HSE06+SOC single point with band energies (10 atoms, 16 k-points, bands at 2 k-points): 2.0 min on 16 vCPUs (Intel Xeon).", "Together these used 42 vCPU-minutes."]}}